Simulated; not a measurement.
{"material": "amorphous SiO₂/largely crystalline HfO₂ with an oxide layer of 50% Mg and 50% Th", "family": "dipole layers between amorphous silica and largely crystalline hafnia", "design": {"dopant": "Th", "codopant": "Mg", "share": 50}, "added_cations_1e14_per_cm2": {"Mg": 3.63, "Th": 3.63}, "method": "Learned potentials made this structure. NEP89 quenched the two films, and PET-MAD relaxed them, and then, with every mass set to 25 u, melted the middle of the stack at 5000 K, held it at 3200 K for 4.5 ps, cooled it to 1400 K in 9 ps and then to 100 K, and relaxed it. r²SCAN at 500 eV (PAW, Γ point, dipole correction) then relaxed it for up to 12 steps, towards 0.12 eV/Å. Atoms tagged 0 stayed where the potentials put them, and those tagged 2 moved as one body. The undoped stacks' and crystalline oxides' values were calculated beforehand in the DFT code, with the same PAW files. A threshold shift is the vacuum step of a blank, which is the same stack with a layer of HfO₂, less this stack's.", "check_against_measurements": "This method missed its check: for six elements, differences between mean shifts were 0.32 V off, where 0.25 was allowed and predicting no change gives 0.44. That supports a large change's direction, and not its size. The other quantities are unchecked. No measured shift was compared for Th.", "limits": "There is no silicon channel, gate metal or fixed charge, and the layer was put at the interface by hand. The potentials have no explicit long-range electrostatics. PET-MAD's energies favour large dipoles more than r²SCAN's do, so it probably exaggerates differences between layers. The slab's free faces can set its gap. The melt's height is fixed by an assumed volume for each oxide, which the added thickness mostly repeats.", "note": "This is one small glass. Its step scatters from glass to glass by 0.6 to 1.2 V, depending on the layer, so only the mean of many is a prediction. A state's shares are as the DFT code divides it among the atoms, and another division would give other shares.", "zero_of_the_shifts": "The blank only adds HfO₂ to HfO₂, which should shift nothing, yet its vacuum step lies 0.26 ± 0.05 V from that of the stack with no layer, for an unknown cause. So the zero of these shifts is unsure by about that much, and those from the blank were mostly more negative than the measured ones.", "threshold_shift_of_all_cells_V": {"mean": -0.279, "standard_error": 0.066, "cells": 128, "mean_from_the_stack_with_no_layer": -0.014}, "r2SCAN": {"vacuum_step_hafnia_less_silica_eV": -1.776, "slab_gap_eV": 4.222, "highest_filled_state_shares": {"Si": 0.03, "O": 0.95, "Hf": 0.0, "Mg": 0.01, "Th": 0.0}, "lowest_empty_state_shares": {"Si": 0.0, "O": 0.39, "Hf": 0.6, "Mg": 0.0, "Th": 0.0}, "threshold_shift_V": -0.246, "largest_force_left_eV_per_angstrom": 0.114, "dopants": {"Mg": {"effective_coordination_number": 3.82, "oxygen_bond_angstrom": 2.01, "share_of_its_oxygens_on_Si": 0.67, "share_of_its_oxygens_on_Hf": 0.33}, "Th": {"effective_coordination_number": 5.2, "oxygen_bond_angstrom": 2.316, "share_of_its_oxygens_on_Si": 0.68, "share_of_its_oxygens_on_Hf": 0.36}}, "Si_O_Si_bridges": 37, "oxygens_on_one_Si": 22, "O_O_bonds": 0}, "structure_from_the_learned_potentials": {"cell_angstrom": [10.5, 10.5, 29.0], "elements": "Si O Si O Si O Si Si O O O Si O Si O O O Si O O O O Si O Si O O O O Si O O O O O O Si Si Si Si Si O O O O O Si O O O O O O O O O Si O O O Si Si O O O Si O Si O O Si Si O O Hf Hf O O Hf O Hf O O O O Hf Hf O Hf O Hf O O Hf O O O O O Hf O Hf O O O O Hf O O O O Hf O O Hf O O Hf Hf O O Hf O Hf Hf O Hf O O O Hf O O O Hf O O O O O O Hf Hf O Mg Mg Th O O O O O Th Mg Th O Mg O O O O O Th O", "tags": "01010000111111011111110110011001001011101000011110000010000101001101001012122112212112211222111221112121111122121111221112221212122122122212122211111111111111111111", "positions_angstrom": [[3.743, 9.258, 7.311], [2.64, 2.226, 10.066], [0.996, 9.025, 6.469], [0.736, 7.178, 16.602], [5.669, 6.847, 7.477], [3.729, 0.395, 7.524], [1.188, 6.043, 6.15], [9.689, 3.949, 5.918], [5.245, 0.484, 10.235], [3.97, 6.631, 11.357], [6.199, 3.864, 12.899], [6.732, 0.97, 10.095], [1.656, 7.148, 10.142], [2.126, 4.467, 13.416], [6.398, 7.084, 8.902], [6.793, 2.946, 17.926], [4.201, 2.918, 18.057], [6.403, 3.783, 11.252], [0.109, 4.286, 9.83], [7.686, 10.311, 10.751], [2.322, 9.318, 15.093], [1.07, 3.245, 13.8], [3.985, 4.706, 6.271], [10.128, 0.734, 14.181], [6.292, 6.353, 15.549], [5.349, 4.508, 5.345], [6.988, 3.467, 7.179], [7.148, 2.422, 10.822], [9.356, 8.843, 15.281], [10.188, 5.199, 8.584], [9.614, 4.097, 7.546], [7.824, 7.623, 10.98], [8.946, 6.193, 8.868], [3.477, 3.138, 6.51], [2.034, 4.878, 11.847], [4.702, 2.614, 8.591], [2.254, 10.479, 16.241], [5.008, 2.95, 13.606], [3.759, 3.377, 9.727], [4.295, 1.884, 7.207], [10.246, 2.253, 13.535], [2.595, 9.152, 6.161], [4.532, 5.652, 7.521], [8.241, 4.316, 5.213], [0.747, 9.041, 8.08], [10.176, 2.018, 11.946], [2.686, 5.937, 10.726], [7.116, 5.129, 10.644], [6.959, 7.442, 16.617], [8.18, 1.117, 6.175], [0.695, 7.567, 5.802], [9.844, 1.242, 8.184], [0.072, 10.287, 5.981], [0.232, 5.026, 5.332], [1.692, 9.96, 10.318], [2.716, 5.594, 5.746], [6.854, 4.629, 6.028], [5.634, 1.477, 6.394], [7.288, 1.22, 8.586], [9.311, 2.891, 17.822], [9.772, 1.103, 6.533], [7.582, 9.06, 11.778], [5.046, 8.304, 6.974], [3.22, 8.6, 8.704], [4.833, 3.684, 10.882], [7.618, 6.486, 9.823], [6.85, 6.189, 6.537], [1.724, 8.633, 9.39], [0.929, 5.877, 7.761], [10.278, 2.436, 5.734], [8.975, 10.064, 14.27], [7.044, 1.832, 7.089], [6.169, 8.906, 12.622], [3.116, 3.126, 21.774], [5.692, 1.366, 18.587], [1.867, 6.618, 23.361], [5.97, 4.872, 23.784], [2.084, 9.508, 17.655], [3.151, 6.76, 19.675], [0.721, 4.868, 23.787], [1.868, 3.12, 23.361], [4.296, 1.406, 20.17], [8.365, 3.119, 21.775], [5.565, 2.596, 15.124], [5.113, 6.753, 14.511], [9.779, 8.368, 22.256], [7.117, 3.12, 23.361], [7.536, 0.234, 14.706], [3.029, 10.047, 19.642], [0.723, 8.368, 23.781], [4.53, 8.372, 22.256], [5.644, 10.122, 21.971], [1.821, 8.448, 19.93], [8.214, 6.549, 19.722], [7.059, 1.391, 20.004], [0.723, 1.37, 23.784], [8.364, 6.623, 21.774], [9.539, 1.452, 20.07], [8.787, 9.303, 12.831], [5.634, 8.58, 17.961], [3.164, 4.874, 23.733], [8.195, 3.195, 19.567], [0.393, 6.616, 21.971], [7.067, 8.251, 19.457], [6.964, 5.029, 19.398], [1.828, 1.172, 19.564], [8.253, 10.084, 19.591], [9.57, 8.35, 20.156], [0.395, 3.12, 21.97], [3.114, 10.119, 21.773], [4.744, 1.49, 12.981], [9.78, 4.868, 22.258], [1.367, 6.267, 18.9], [9.432, 4.838, 20.106], [0.229, 1.508, 18.306], [4.231, 6.935, 17.925], [8.414, 1.374, 23.732], [1.866, 10.118, 23.358], [0.428, 8.278, 18.474], [9.234, 7.027, 18.04], [6.947, 10.321, 17.967], [9.78, 1.371, 22.257], [5.972, 1.37, 23.786], [7.116, 6.621, 23.36], [0.792, 4.991, 17.453], [3.165, 8.37, 23.731], [2.962, 2.976, 19.65], [3.164, 1.372, 23.726], [9.666, 5.041, 16.234], [8.411, 4.871, 23.729], [4.53, 4.872, 22.257], [7.712, 5.929, 14.833], [8.415, 8.371, 23.733], [8.364, 10.122, 21.775], [9.077, 7.041, 16.033], [5.644, 3.121, 21.972], [3.115, 6.621, 21.774], [5.973, 8.373, 23.784], [8.974, 3.025, 14.164], [0.391, 10.119, 21.971], [3.97, 4.855, 19.973], [4.532, 1.37, 22.255], [7.118, 10.121, 23.362], [5.644, 6.622, 21.97], [3.406, 0.383, 10.284], [5.277, 7.144, 12.567], [5.341, 10.467, 14.55], [3.596, 3.77, 13.898], [4.898, 8.919, 16.06], [2.488, 4.776, 16.556], [1.081, 1.073, 16.554], [2.035, 5.881, 14.191], [2.932, 7.2, 15.719], [3.608, 3.033, 16.1], [7.825, 3.585, 15.854], [4.38, 8.385, 20.103], [5.38, 4.64, 18.275], [1.285, 3.397, 18.626], [3.54, 0.965, 15.921], [3.013, 4.813, 9.524], [9.855, 10.071, 18.285], [4.48, 10.231, 18.29], [0.304, 2.083, 9.928], [5.888, 5.033, 16.405]]}, "structure_after_r2SCAN": {"cell_angstrom": [10.5, 10.5, 29.0], "elements": "Si O Si O Si O Si Si O O O Si O Si O O O Si O O O O Si O Si O O O O Si O O O O O O Si Si Si Si Si O O O O O Si O O O O O O O O O Si O O O Si Si O O O Si O Si O O Si Si O O Hf Hf O O Hf O Hf O O O O Hf Hf O Hf O Hf O O Hf O O O O O Hf O Hf O O O O Hf O O O O Hf O O Hf O O Hf Hf O O Hf O Hf Hf O Hf O O O Hf O O O Hf O O O O O O Hf Hf O Mg Mg Th O O O O O Th Mg Th O Mg O O O O O Th O", "tags": "01010000111111011111110110011001001011101000011110000010000101001101001012122112212112211222111221112121111122121111221112221212122122122212122211111111111111111111", "positions_angstrom": [[3.743, 9.258, 7.311], [2.691, 2.259, 10.094], [0.996, 9.025, 6.469], [0.909, 7.297, 16.494], [5.669, 6.847, 7.477], [3.729, 0.395, 7.524], [1.188, 6.043, 6.15], [9.689, 3.949, 5.918], [5.28, 0.449, 10.251], [4.024, 6.684, 11.323], [6.291, 3.961, 12.856], [6.756, 0.966, 10.093], [1.677, 7.177, 10.153], [2.241, 4.537, 13.389], [6.398, 7.084, 8.902], [6.942, 3.109, 17.849], [4.355, 3.05, 17.95], [6.455, 3.805, 11.219], [0.133, 4.298, 9.824], [7.756, 10.324, 10.705], [2.482, 9.47, 14.966], [1.22, 3.293, 13.783], [3.985, 4.706, 6.271], [10.324, 0.785, 14.097], [6.447, 6.48, 15.433], [5.349, 4.508, 5.345], [6.988, 3.467, 7.179], [7.159, 2.411, 10.831], [9.534, 8.952, 15.206], [10.188, 5.199, 8.584], [9.614, 4.097, 7.546], [7.824, 7.629, 10.988], [8.946, 6.193, 8.868], [3.477, 3.138, 6.51], [2.121, 4.903, 11.818], [4.702, 2.614, 8.591], [2.416, 10.621, 16.124], [5.128, 3.046, 13.586], [3.792, 3.415, 9.727], [4.295, 1.884, 7.207], [10.395, 2.321, 13.504], [2.595, 9.152, 6.161], [4.532, 5.652, 7.521], [8.241, 4.316, 5.213], [0.747, 9.041, 8.08], [10.259, 2.118, 11.921], [2.739, 5.979, 10.702], [7.165, 5.132, 10.596], [7.116, 7.566, 16.506], [8.18, 1.117, 6.175], [0.695, 7.567, 5.802], [9.844, 1.242, 8.184], [0.072, 10.287, 5.981], [0.232, 5.026, 5.332], [1.714, 10.006, 10.288], [2.716, 5.594, 5.746], [6.854, 4.629, 6.028], [5.634, 1.477, 6.394], [7.288, 1.22, 8.586], [9.464, 3.015, 17.713], [9.772, 1.103, 6.533], [7.68, 9.099, 11.757], [5.046, 8.304, 6.974], [3.22, 8.6, 8.704], [4.886, 3.732, 10.858], [7.632, 6.504, 9.808], [6.85, 6.189, 6.537], [1.729, 8.657, 9.39], [0.929, 5.877, 7.761], [10.278, 2.436, 5.734], [9.138, 10.149, 14.183], [7.044, 1.832, 7.089], [6.282, 8.999, 12.622], [3.3, 3.279, 21.65], [5.866, 1.502, 18.469], [2.051, 6.77, 23.236], [6.155, 5.025, 23.66], [2.251, 9.646, 17.528], [3.32, 6.903, 19.552], [0.905, 5.021, 23.663], [2.052, 3.273, 23.236], [4.48, 1.555, 20.051], [8.55, 3.272, 21.65], [5.731, 2.699, 15.081], [5.252, 6.851, 14.403], [9.963, 8.521, 22.132], [7.302, 3.273, 23.237], [7.72, 0.344, 14.611], [3.2, 10.19, 19.518], [0.907, 8.521, 23.657], [4.714, 8.525, 22.132], [5.829, 10.274, 21.847], [1.998, 8.598, 19.812], [8.398, 6.699, 19.599], [7.238, 1.524, 19.884], [0.907, 1.523, 23.659], [8.549, 6.776, 21.65], [9.728, 1.605, 19.96], [8.929, 9.358, 12.755], [5.795, 8.706, 17.852], [3.348, 5.026, 23.608], [8.369, 3.344, 19.454], [0.577, 6.769, 21.847], [7.247, 8.397, 19.338], [7.143, 5.194, 19.279], [2.014, 1.314, 19.432], [8.427, 10.221, 19.457], [9.751, 8.499, 20.037], [0.58, 3.273, 21.846], [3.298, 10.272, 21.649], [4.843, 1.601, 12.944], [9.964, 5.021, 22.133], [1.535, 6.42, 18.799], [9.616, 4.984, 19.98], [0.402, 1.658, 18.199], [4.389, 7.075, 17.805], [8.599, 1.526, 23.608], [2.05, 10.271, 23.234], [0.606, 8.426, 18.35], [9.4, 7.183, 17.923], [7.119, 10.463, 17.836], [9.964, 1.524, 22.132], [6.156, 1.523, 23.662], [7.3, 6.774, 23.235], [0.957, 5.137, 17.357], [3.349, 8.523, 23.607], [3.135, 3.116, 19.529], [3.348, 1.525, 23.602], [9.82, 5.161, 16.148], [8.596, 5.024, 23.605], [4.714, 5.024, 22.133], [7.861, 6.05, 14.715], [8.599, 8.524, 23.608], [8.548, 10.275, 21.651], [9.237, 7.146, 15.918], [5.828, 3.274, 21.848], [3.299, 6.774, 21.65], [6.157, 8.526, 23.659], [9.125, 3.082, 14.126], [0.575, 10.272, 21.846], [4.154, 5.002, 19.858], [4.716, 1.523, 22.131], [7.302, 10.274, 23.237], [5.828, 6.775, 21.845], [3.44, 0.414, 10.268], [5.388, 7.24, 12.462], [5.509, 10.574, 14.481], [3.721, 3.865, 13.889], [5.034, 9.011, 15.962], [2.658, 4.918, 16.487], [1.252, 1.228, 16.442], [2.145, 5.964, 14.132], [3.074, 7.345, 15.597], [3.744, 3.158, 16.029], [7.965, 3.718, 15.776], [4.556, 8.526, 19.984], [5.54, 4.782, 18.172], [1.446, 3.543, 18.532], [3.719, 1.088, 15.848], [3.054, 4.848, 9.502], [10.029, 10.222, 18.173], [4.657, 10.365, 18.176], [0.357, 2.086, 9.905], [6.04, 5.171, 16.302]]}, "run_times": ["melt and quench of 2 cells with the learned potential PET-MAD, 64 runs (164 atoms): 2,047 to 6,307 s each on 4 vCPUs (AMD EPYC, Intel Xeon).", "r²SCAN relaxation, 128 runs (164 atoms): 174 to 1,179 s each on 16 vCPUs (AMD EPYC, Intel Xeon).", "HSE06 single point, 4 runs (164 atoms): 700 to 747 s each on 16 vCPUs (AMD EPYC)."]}